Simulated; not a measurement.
{"formula": "NbPt3", "space_group": "P2_1/m", "property": "relaxed structure and ground state", "method": {"name": "r²SCAN+D3", "program": "dft", "in_general": "The crystal is relaxed with density functional theory in a plane-wave PAW code, using r²SCAN+D3, with spin. That is r²SCAN, a meta-GGA functional, with the D3(BJ) correction for dispersion forces. DFT starts from a learned potential's guess (PET-MAD or PET-OMat) where that lies near the starting structure, and from the starting structure too where the guess goes far. A few collinear magnetic orders are tried wherever a moment survives, and the relaxation keeps the starting symmetry unless such an order lowers it. All this is at 0 K, for perfectly ordered crystals, without zero-point energy, spin–orbit coupling or a Hubbard U. D3 adds an attraction between pairs of atoms, whose strength goes by their elements and their numbers of neighbours. It is used with Becke–Johnson damping and without its three-body term. D4 has one, but its pair terms differ too, since they depend on charges and have other fitted numbers. In the binding between layers, chains or molecules, that difference outweighed the triples in about half of 38 crystals that we compared. For some elements the pairs' strength can change abruptly with the number of neighbours, which put steps of up to 75 meV per atom in the energies of their measured crystals as we scaled the cells. Such steps turned up with Cr, Mn, Fe, Co, Ni, Ge, Mo, Tc, Ru, Pd, In, Sn, W, Re, Tl and Pb, though seldom with some of them."}, "values": {"volume_Å3_per_atom": 15.43, "density_g_per_cm3": 18.24, "formation_energy_eV_per_atom": -0.731, "band_gap_eV": 0.0, "magnetic_order": "none"}, "structure": {"cell": {"a": 4.874, "b": 5.543, "c": 9.3, "beta": 100.64}, "sites": [["Nb", "2e", 0.1202, 0.25, 0.3777], ["Nb", "2e", 0.2873, 0.25, 0.8726], ["Pt", "2e", 0.7075, 0.25, 0.1281], ["Pt", "2e", 0.8911, 0.25, 0.6246], ["Pt", "4f", 0.2083, 0.0015, 0.1227], ["Pt", "4f", 0.3808, 0.5009, 0.6259]], "relaxed_in": "r²SCAN+D3", "starting_structure": "a calculated one from the Materials Project", "before_relaxation": {"space_group": "P2_1/m", "cell": {"a": 4.908, "b": 5.582, "c": 9.37, "beta": 100.65}, "sites": [["Nb", "2e", 0.1201, 0.25, 0.3779], ["Nb", "2e", 0.2867, 0.25, 0.8724], ["Pt", "2e", 0.7069, 0.25, 0.1278], ["Pt", "2e", 0.8907, 0.25, 0.6246], ["Pt", "4f", 0.2083, 0.0016, 0.1228], ["Pt", "4f", 0.3809, 0.5009, 0.6259]]}}, "notes_on_the_results": {"notes": ["Relaxed NbPt₃: space group P2_1/m, 16 atoms in the primitive cell, 15.43 Å³ per atom, 18.24 g/cm³", "Neighbours: Nb1 has 12 Pt at 2.73 to 2.84 Å [anticuboctahedron]. Nb2 has 12 Pt at 2.72 to 2.84 Å [cuboctahedron]. Pt1 has 4 Nb (2 at 2.77, 1 at 2.78 and 1 at 2.84 Å) and 8 Pt (2 at 2.77, 2 at 2.79 and 4 at 2.81 Å) [cuboctahedron]. Pt2 has 4 Nb (1 at 2.72, 1 at 2.73 and 2 at 2.77 Å) and 8 Pt (2 at 2.76, 2 at 2.82 and 4 at 2.85 Å) [anticuboctahedron]. Pt3 has 8 Pt at 2.75 to 2.85 Å and 4 Nb at 2.79 to 2.84 Å [cuboctahedron]. Pt4 has 8 Pt at 2.76 to 2.85 Å and 4 Nb (2 at 2.79 and 2 at 2.80 Å) [anticuboctahedron]. The shortest Nb–Nb distance is 3.90 Å.", "Formation energy: −0.731 eV per atom, from bcc Nb (space group Im-3m) and fcc Pt (space group Fm-3m).", "Magnetism: no moments. No lower state came from starting with parallel or opposed spins.", "Band gap (r²SCAN+D3): none, so it is a metal. The density of states at the Fermi level, averaged over about 0.1 eV, is 0.40 per eV per atom."]}, "run_times": {"this_calculation": ["r²SCAN+D3 single point, 2 runs (16 atoms): 14 s (140 k-points, light settings) and 19 s (36 k-points, spin-polarised) on 4 vCPUs (AMD EPYC).", "r²SCAN+D3 single point, 10 runs: from 9 s (16 atoms, 140 k-points, spin-polarised, light settings) to 36 s (32 atoms, 84 k-points, spin-polarised, light settings) on 16 vCPUs (AMD EPYC), summing to 3.1 min.", "r²SCAN+D3 relaxation, 2 runs (16 atoms): 17 s (168 k-points, 6 steps) and 45 s (400 k-points, 4 steps) on 16 vCPUs (AMD EPYC).", "r²SCAN+D3 single point with band energies (16 atoms, 192 k-points, bands at 261 k-points): 30 s on 16 vCPUs (AMD EPYC).", "s-dftd3, D3 dispersion energies at several volumes (16 atoms): 1 s on 4 vCPUs (AMD EPYC).", "Together these used 76 vCPU-minutes."]}}